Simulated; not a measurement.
{"defect": "W in place of Ga", "passivant": "H", "place": "2.6 Å into the β-Ga₂O₃ from interface 1, β-Ga₂O₃(-201) under amorphous SiO₂", "stack": "amorphous SiO₂ on β-Ga₂O₃(-201)", "series": ["H beside an impurity on one Ga site of β-Ga₂O₃ (at Ga52) in a stack of amorphous SiO₂ on β-Ga₂O₃(-201), by the impurity"], "model": "The clean cell has 249 atoms and is 10.6 × 10.6 Å in the plane. It repeats 14 Å of β-Ga₂O₃ and 13 Å of amorphous SiO₂, with no vacuum. The periodic stack has 14 Å of β-Ga₂O₃(-201), at its own lattice, and 13 Å of amorphous SiO₂, with two abrupt interfaces and no hydrogen. The glass was melted and quenched between the crystal's faces, with springs to keep the crystal whole, on the learned potential NEP89, and then annealed on the learned potential PET-MAD, while a restraint kept the layers from polarising along the normal. This one was chosen from 8 that r²SCAN relaxed, by their energies, gaps, built-in fields and odd coordinations. r²SCAN aged it by keeping whichever of 210 local disturbances lowered it, and relaxed its atoms and its period. In r²SCAN its highest filled orbital is a tail state, mostly on one O atom. It is one model of many possible local structures. In HSE06 the clean stack has filled states on O up to 0.4 eV over the crystal's valence edge, which can take a hole from a defect.", "method": "Plane-wave PAW DFT in our DFT code, with waves that fade out about a cutoff of 510 eV and end at 561, the one k-point (¼, ¼, ¼) and 0.01 eV of Gaussian smearing. The meta-GGA r²SCAN and the screened hybrid HSE06 each relaxed all the atoms, at a fixed lattice. The learned potential PET-MAD, which knows no charge, relaxed 42 starts of the bare defect and 82 with the passivant, and proposed their forms. Rough neutral single points, and then the relaxed states' orbitals, suggested which charges could be stable with the Fermi level between about -0.2 and 4.4 eV on HSE06's scale below. No charge past ±4 was tried, nor past ±2 in a cell that differs from the clean one only by an O atom or an added H. r²SCAN relaxed the likeliest forms, and any that were built by rule, with the charge +3, +2, +1, 0 or −1 when bare and +4, +3, +2, +1, 0 or −1 with the passivant. In each charge that the bare defect or the passivated one held, it also relaxed any new form among the lowest two that another learned potential found from those forms and 32 or more distortions. For the bare and the passivated defect that search had two rounds, whose starts and forms are counted together, repeats included. The second had more and other distortions, and handed up to twice as many forms to r²SCAN. In the end, in the model of the images, one Gaussian and its dipole were replaced, unless that gave a lower energy, by three Gaussian charges of either sign, at the defect's centre and 4 Å above and below it, which add up to its own and are fitted to the far atoms' potential. The forms were then ranked again. HSE06 relaxed the lowest of them, and further starts. Each charge's lowest state was then solved again with a free spin and a search for lower electronic states. A charge counts only if it stays at the defect, and its periodic images are removed by this study's own solution of Komsa and Pasquarello's model for layered dielectrics. The single points are only of the charges that HSE06 holds. So small a cell can't show a shallow level. A layer's band edges are calculated apart, in the same functional on a k-mesh, and lined up by the potential at its inner atoms. They are the bulk material's, and lack a thin layer's confinement, though a monolayer's are those of the lone sheet. A crystal's have r²SCAN's shift from spin–orbit coupling, which nothing else has, and a glass's lie in the tails of its bands. No energy has vibrations or temperature.", "known_errors": "Against 10 measured activation energies of H₂'s reaction with dangling bonds and of the H's loss, with zero-point terms, HSE06 was 0.35 eV off on average (16% of their size). That missed our marks, but beat predicting no change between like cases. The others' mean misses were: HISS 0.36 eV (17%), r²SCAN 0.39 eV (18%). At the Si and Ge of a channel, its barriers counted from H₂ in the gas were on average 0.33 eV too low (21%), and its energies to free an H atom 0.48 eV too high (18%). Some of the measured barriers count from H₂ dissolved in the oxide, which could move that first error by 0.1 eV (6%) either way. Those are all in Si, SiGe, SiC or SiO₂, and no other material's, passivant's or step's energy was checked. r²SCAN's anharmonic X–H stretches were on average 2.6% from 12 measured ones, some of them on free surfaces. That failed our check, as it did no better between like cases than predicting no change. Against 10 measured levels of dangling bonds at Si and SiC under SiO₂, HSE06 was 0.58 eV off on average (28% of the gap). That failed our check, as it did no better between like cases than predicting no change. On Si its +1/0 levels were on average 0.31 eV too low (28%), and its 0/−1 levels 0.13 eV too high (12%). On SiC those of a C adatom over a second-layer C, which may not be the measured centre, were 2.01 eV too high (62%). Against 46 measured levels of main-group defects in bulk crystals, placed in the middle of such stacks' channels, HSE06 gave a value for 43, and was 0.13 eV off on average (7% of the gap). That missed our marks, but beat predicting no change between like cases. Against 24 measured levels of transition metals placed likewise, HSE06 was 0.18 eV off on average (13% of the gap). That passed our check. Against 9 measured levels in insulators, which are less surely assigned, HSE06 gave a value for 7, and was 0.54 eV off on average (8% of the insulator's calculated gap), mostly too low. That missed our marks, but beat predicting no change between like cases. Against 36 measured valence offsets at insulators, HSE06 was 0.73 eV off on average (36% of their size), mostly too low. That missed our marks, but beat predicting no change between like cases. HSE06's isotropic hyperfine couplings were a median of 22% from 9 measured ones. That missed our marks, but beat predicting no change between like cases. This stack's HSE06 barrier for holes from β-Ga₂O₃ into amorphous SiO₂, as a mean over its interfaces, is 0.39 eV (39%) under the median of 3 laboratories' measurements, which span 0.8 eV. A 4×4 k-mesh moved r²SCAN's formation energies of seven defects by up to 0.03 eV (about 1%) in a stack on Si that is 12 Å wide, and a Si vacancy's by 0.18 eV (about 5%) in one of 11 Å. The search for forms had one round unless the method says two, and it can miss a lower one, above all in a glass. After one round, a harder search put some charge over 0.1 eV lower in r²SCAN in 18 of 70 random defects, by 0.55 eV on average (19% of those formation energies) and up to 1.3. After two, a third round did so in 8 of 50 others, by 0.47 eV on average (23% of those formation energies) and up to 1.0. A state with fewer than two unpaired electrons had our DFT code's light search for lower electronic states, and its standard one lowered none of 180 such states. In 139 defects, VASP's r²SCAN levels on the same structures differed by 0.02 eV on average (0.8% of the first layer's HSE06 gap). In 73 cases drawn at random, a wider search from another seed found a passivated form over 0.1 eV lower in r²SCAN for 21, by up to 3.44 eV (74% of its binding energy). In 69 cases, VASP's r²SCAN binding energy on the same structures differed by 0.03 eV on average (0.5%).", "notes": ["The lone interstitial: In HSE06's charge +1 it brings the new bond O103–H250. In HSE06's charge −1 it brings the new bond Ga41–H250.", "With the passivant: In HSE06 these atoms have left their sites in the clean stack, by up to 3.8 Å: in charge +1 and 0, Ga57. The energies and levels of such a charge include that rearrangement.", "With the passivant: In charge +2 the atoms ended in different forms in HSE06 and r²SCAN, so part of their difference is one of structure.", "With the passivant: In charge +1 it lies 1.5 Å into the β-Ga₂O₃ from interface 1, β-Ga₂O₃(-201) under amorphous SiO₂.", "With the passivant: In r²SCAN charge +2 has another spin than in HSE06."], "conventions": "Edges, levels and orbitals count from each functional's own valence edge of β-Ga₂O₃, where that layer comes nearest to the bare defect, though a lone interstitial inside that layer counts from the edge at its own place. A built-in field makes that edge vary with depth, which moves any energy that changes the charge. A binding energy is what it takes to remove the passivant, and a reaction energy is negative where passivation gives energy off. An energy at an edge or at mid-gap has the Fermi level there in β-Ga₂O₃, and each defect in its lowest held charge. Atoms keep their numbers in the clean stack, added ones follow those, and z runs across the layers. Each near atom is at its periodic image nearest the defect, so a bond may cross the cell's edge. An IAO charge is an atom's charge in our DFT code's intrinsic atomic orbitals.", "band_edges_eV": {"HSE06": {"β-Ga₂O₃": {"valence": 0.0, "conduction": 4.19}, "amorphous SiO₂": {"valence": -0.84, "conduction": 6.63}}, "HISS": {"β-Ga₂O₃": {"valence": 0.0, "conduction": 5.35}, "amorphous SiO₂": {"valence": -0.89, "conduction": 7.66}}, "TASK": {"β-Ga₂O₃": {"valence": 0.0, "conduction": 4.22}, "amorphous SiO₂": {"valence": -0.94, "conduction": 7.56}}, "r²SCAN": {"β-Ga₂O₃": {"valence": 0.0, "conduction": 3.02}, "amorphous SiO₂": {"valence": -0.85, "conduction": 5.51}}, "G₀W₀ from HSE06, in the bulk crystal, on HSE06's scale, with no like correction to the defect's levels": {"known_error": "G₀W₀'s edges aren't shown to be better than the hybrids'. It has no vertex terms or vibrations, its gap of Si is 1.41 eV, or 26% over the 1.12 measured at room temperature, and a start from r²SCAN made seven crystals' gaps 6 to 15% narrower.", "β-Ga₂O₃": {"valence": -1.09, "conduction": 4.38}}}, "binding_energy_eV": {"against a free H atom": {"with both in charge +3": {"HSE06": 3.09, "HISS": 3.32, "r²SCAN": 2.95}, "with both in charge +2": {"HSE06": 2.19, "HISS": 2.35, "r²SCAN": 2.15}, "with both in charge +1": {"HSE06": 2.09, "HISS": 1.74, "r²SCAN": 2.28}, "with both in charge 0": {"HSE06": 1.98, "HISS": 1.65, "r²SCAN": 2.16}, "at the valence edge": {"HSE06": 4.14, "HISS": 4.75, "r²SCAN": 3.29}, "at mid-gap": {"HSE06": 2.56, "HISS": 2.59, "r²SCAN": 2.29}, "at the conduction edge": {"HSE06": 1.98, "HISS": 1.65, "r²SCAN": 2.28}}, "against interstitial H, as found at one place 5.2 Å into the β-Ga₂O₃": {"at the valence edge, where HSE06 gives that the charge +1": {"HSE06": -1.32, "r²SCAN": -1.3}, "at mid-gap, where HSE06 gives that the charge +1": {"HSE06": -0.81, "r²SCAN": -0.79}, "at the conduction edge, where HSE06 gives that the charge −1": {"HSE06": 0.42, "r²SCAN": 0.7}}}, "reaction_energy_at_mid-gap_eV": {"exchanging atoms with H₂ molecules": {"HSE06": -0.29, "HISS": -0.33, "r²SCAN": 0.04}}, "effect on the gap of β-Ga₂O₃": {"bare, it has a deep level in the gap; with the passivant, it has a deep level in the gap": ["HSE06", "HISS", "TASK", "r²SCAN"]}, "lowest_held_charges_as_the_Fermi_level_rises_through_that_gap": {"bare": {"HSE06": ["+3", "+2", "+1", "0"], "HISS": ["+3", "+2", "+1", "0"], "TASK": ["+3", "+2", "+1", "0"], "r²SCAN": ["+3", "+2", "+1"]}, "passivated": {"HSE06": ["+4", "+3", "+2", "+1", "0"], "HISS": ["+4", "+3", "+2", "+1", "0"], "TASK": ["+4", "+3", "+2", "+1", "0"], "r²SCAN": ["+4", "+3", "+2", "+1"]}}, "charge_transition_levels_eV": {"bare": {"+3/+2": {"HSE06": 1.57, "HISS": 1.95, "TASK": 1.1, "r²SCAN": 0.86}, "+2/+1": {"HSE06": 2.73, "HISS": 3.24, "TASK": 2.07, "r²SCAN": 2.01}, "+1/0": {"HSE06": 3.92, "HISS": 4.52, "TASK": 3.24, "r²SCAN": 3.13}}, "passivated": {"+4/+3": {"HSE06": 1.06, "HISS": 1.43, "TASK": 0.58, "r²SCAN": 0.35}, "+3/+2": {"HSE06": 2.46, "HISS": 2.92, "TASK": 1.9, "r²SCAN": 1.65}, "+2/+1": {"HSE06": 2.82, "HISS": 3.85, "TASK": 2.29, "r²SCAN": 1.88}, "+1/0": {"HSE06": 4.04, "HISS": 4.6, "TASK": 3.35, "r²SCAN": 3.25}}}, "agreement_of_the_functionals": {"spread_of_the_binding_energy_at_mid-gap": "0.30 eV, or 12% of HSE06's binding energy", "all_give_the_reaction_with_the_elements_one_sign": false}, "bare_at_mid-gap_in_HSE06": [{"charge": "+2", "net_spin_moment_mu_B": 1, "atoms": [{"atom": "W250", "bonds_angstrom": {"O91": 1.852, "O132": 1.953, "O138": 1.964, "O129": 1.981, "O113": 2.012, "O114": 2.039}, "iao_charge": 1.93}, {"atom": "Ga46", "bonds_angstrom": {"O102": 1.878, "O108": 1.934, "O142": 1.935, "O113": 2.041, "O124": 2.127}, "iao_charge": 1.12, "iao_charge_in_the_clean_stack": 1.12}, {"atom": "O129", "bonds_angstrom": {"Si152": 1.695, "W250": 1.981}, "bond_angles_degrees": [109.7], "iao_charge": -0.82, "iao_charge_in_the_clean_stack": -0.82}, {"atom": "Ga56", "bonds_angstrom": {"O135": 1.793, "O144": 1.813, "O142": 1.832, "O245": 2.066}, "bond_angles_degrees": [92.9, 103.2, 111.9, 112.2, 113.0, 120.7], "iao_charge": 1.17, "iao_charge_in_the_clean_stack": 1.15}, {"atom": "O102", "bonds_angstrom": {"Ga46": 1.878, "Ga41": 1.895, "Ga47": 1.969}, "bond_angles_degrees": [107.6, 121.7, 129.4], "iao_charge": -0.76, "iao_charge_in_the_clean_stack": -0.74}], "new_bonds_angstrom": {"Ga56–O245": 2.07, "O91–W250": 1.85, "O113–W250": 2.01, "O114–W250": 2.04, "O129–W250": 1.98, "O132–W250": 1.95, "O138–W250": 1.96}, "broken_bonds_angstrom": {"Ga46–O129": 2.39, "Ga56–O102": 2.87}, "largest_move_of_a_host_atom_angstrom": {"within 5 Å": 0.22, "beyond": 0.65}, "hirshfeld_spins": {"W250": 0.77}, "hyperfine_couplings_MHz": [{"atom": "Ga53", "isotope": "Ga-69", "isotropic": 193.9, "principal_values": [189.1, 189.5, 203.2]}, {"atom": "W250", "isotope": "W-183", "isotropic": -71.5, "principal_values": [-137.3, -53.0, -24.2]}, {"atom": "O113", "isotope": "O-17", "isotropic": -2.5, "principal_values": [-12.8, 2.3, 2.9]}, {"atom": "O132", "isotope": "O-17", "isotropic": 3.4, "principal_values": [-8.0, 8.2, 9.8]}], "localised_orbitals": [{"eV": 0.85, "spin": "up", "filling": 1.0, "share_on_the_near_atoms": 0.92, "largest_shares": {"W250": 0.58}}, {"eV": 3.4, "spin": "up", "filling": 0.0, "share_on_the_near_atoms": 0.92, "largest_shares": {"W250": 0.57, "O91": 0.09}}, {"eV": 3.45, "spin": "up", "filling": 0.0, "share_on_the_near_atoms": 0.94, "largest_shares": {"W250": 0.58, "O91": 0.13}}, {"eV": 3.77, "spin": "down", "filling": 0.0, "share_on_the_near_atoms": 0.91, "largest_shares": {"W250": 0.57}}], "included_correction_for_periodic_images_eV": 0.42}], "passivated_in_HSE06": [{"charge": "+4", "net_spin_moment_mu_B": 0, "atoms": [{"atom": "W250", "bonds_angstrom": {"O91": 1.859, "O113": 1.871, "O138": 1.906, "O132": 1.919, "O129": 1.952, "O114": 1.983}, "iao_charge": 2.14}, {"atom": "H251", "bonds_angstrom": {"O95": 1.011}, "iao_charge": 0.38}, {"atom": "Ga46", "bonds_angstrom": {"O102": 1.846, "O108": 1.882, "O142": 1.899, "O113": 2.147, "O124": 2.251}, "iao_charge": 1.14, "iao_charge_in_the_clean_stack": 1.12}, {"atom": "O129", "bonds_angstrom": {"Si152": 1.696, "W250": 1.952}, "bond_angles_degrees": [114.5], "iao_charge": -0.81, "iao_charge_in_the_clean_stack": -0.82}, {"atom": "Ga53", "bonds_angstrom": {"O137": 1.834, "O116": 1.866, "O124": 1.947, "O138": 1.959, "O95": 2.286}, "iao_charge": 1.12, "iao_charge_in_the_clean_stack": 1.12}, {"atom": "O113", "bonds_angstrom": {"W250": 1.871, "Ga37": 2.049, "Ga46": 2.147}, "bond_angles_degrees": [110.7, 120.1, 120.3], "iao_charge": -0.67, "iao_charge_in_the_clean_stack": -0.73}, {"atom": "Ga56", "bonds_angstrom": {"O135": 1.8, "O144": 1.823, "O142": 1.841, "O245": 1.995}, "bond_angles_degrees": [96.2, 105.4, 109.8, 110.3, 114.4, 119.3], "iao_charge": 1.18, "iao_charge_in_the_clean_stack": 1.15}, {"atom": "O102", "bonds_angstrom": {"Ga46": 1.846, "Ga41": 1.913, "Ga47": 1.954}, "bond_angles_degrees": [112.4, 118.3, 127.4], "iao_charge": -0.75, "iao_charge_in_the_clean_stack": -0.74}], "new_bonds_angstrom": {"Ga56–O245": 1.99, "O91–W250": 1.86, "O95–H251": 1.01, "O113–W250": 1.87, "O114–W250": 1.98, "O129–W250": 1.95, "O132–W250": 1.92, "O138–W250": 1.91}, "broken_bonds_angstrom": {"Ga46–O129": 2.55, "Ga53–O113": 2.56, "Ga56–O102": 2.97}, "largest_move_of_a_host_atom_angstrom": {"within 5 Å": 0.34, "beyond": 0.74}, "localised_orbitals": [{"eV": 1.86, "spin": "both", "filling": 0.0, "share_on_the_near_atoms": 0.89, "largest_shares": {"W250": 0.56}}, {"eV": 2.27, "spin": "both", "filling": 0.0, "share_on_the_near_atoms": 0.91, "largest_shares": {"W250": 0.56, "O91": 0.09}}, {"eV": 2.49, "spin": "both", "filling": 0.0, "share_on_the_near_atoms": 0.89, "largest_shares": {"W250": 0.54, "O91": 0.11, "O113": 0.09}}], "included_correction_for_periodic_images_eV": 1.26}, {"charge": "+3", "net_spin_moment_mu_B": 1, "atoms": [{"atom": "W250", "bonds_angstrom": {"O91": 1.844, "O132": 1.963, "O138": 1.979, "O129": 1.994, "O113": 2.006, "O114": 2.02}, "iao_charge": 1.94}, {"atom": "H251", "bonds_angstrom": {"O149": 1.003}, "iao_charge": 0.38}, {"atom": "Ga46", "bonds_angstrom": {"O102": 1.872, "O108": 1.923, "O142": 1.931, "O113": 2.048, "O124": 2.168}, "iao_charge": 1.13, "iao_charge_in_the_clean_stack": 1.12}, {"atom": "O129", "bonds_angstrom": {"Si152": 1.689, "W250": 1.994}, "bond_angles_degrees": [110.3], "iao_charge": -0.82, "iao_charge_in_the_clean_stack": -0.82}, {"atom": "Ga56", "bonds_angstrom": {"O135": 1.797, "O144": 1.816, "O142": 1.833, "O245": 2.043}, "bond_angles_degrees": [93.6, 103.8, 111.7, 111.9, 113.8, 119.7], "iao_charge": 1.17, "iao_charge_in_the_clean_stack": 1.15}, {"atom": "O102", "bonds_angstrom": {"Ga46": 1.872, "Ga41": 1.899, "Ga47": 1.969}, "bond_angles_degrees": [109.4, 120.3, 128.7], "iao_charge": -0.76, "iao_charge_in_the_clean_stack": -0.74}], "new_bonds_angstrom": {"Ga56–O245": 2.04, "O91–W250": 1.84, "O113–W250": 2.01, "O114–W250": 2.02, "O129–W250": 1.99, "O132–W250": 1.96, "O138–W250": 1.98, "O149–H251": 1.0}, "broken_bonds_angstrom": {"Ga46–O129": 2.4, "Ga56–O102": 2.92}, "largest_move_of_a_host_atom_angstrom": {"within 5 Å": 0.23, "beyond": 0.69}, "hirshfeld_spins": {"W250": 0.77}, "hyperfine_couplings_MHz": [{"atom": "Ga53", "isotope": "Ga-69", "isotropic": 203.7, "principal_values": [198.9, 199.5, 212.7]}, {"atom": "W250", "isotope": "W-183", "isotropic": -73.6, "principal_values": [-140.1, -53.6, -27.1]}, {"atom": "O113", "isotope": "O-17", "isotropic": -1.6, "principal_values": [-11.8, 3.2, 3.8]}, {"atom": "O132", "isotope": "O-17", "isotropic": 3.5, "principal_values": [-6.8, 7.9, 9.2]}], "localised_orbitals": [{"eV": 0.41, "spin": "up", "filling": 1.0, "share_on_the_near_atoms": 0.9, "largest_shares": {"W250": 0.59}}, {"eV": 3.03, "spin": "up", "filling": 0.0, "share_on_the_near_atoms": 0.9, "largest_shares": {"W250": 0.57, "O91": 0.09}}, {"eV": 3.12, "spin": "up", "filling": 0.0, "share_on_the_near_atoms": 0.92, "largest_shares": {"W250": 0.58, "O91": 0.14}}, {"eV": 3.4, "spin": "down", "filling": 0.0, "share_on_the_near_atoms": 0.88, "largest_shares": {"W250": 0.57}}], "included_correction_for_periodic_images_eV": 0.76, "near_atoms_angstrom": {"O132": [1.31, 0.12, -0.04], "Ga57": [0.12, 1.02, 1.06], "W250": [0.64, -1.49, -0.94], "O145": [-1.63, 0.81, 0.69], "O91": [-0.39, -0.41, -2.02], "O185": [0.07, -0.66, 2.04], "O138": [-0.95, -2.05, 0.1], "Ga58": [-1.83, -0.88, 1.35], "O144": [0.53, 2.78, 0.86], "O129": [1.61, -2.47, 0.49], "Si152": [1.13, -1.92, 2.01], "O103": [-1.04, 2.36, -1.64], "Ga51": [2.9, 0.74, -0.9], "O114": [2.46, -1.25, -1.79], "Ga48": [-2.69, 1.93, -0.52], "H251": [-3.19, -1.79, -0.45], "O113": [0.34, -3.33, -1.68], "O149": [-3.55, -1.39, 0.39], "Ga47": [-0.52, 3.85, -0.57], "O135": [3.4, 2.22, 0.19], "Ga56": [2.26, 3.3, 1.08], "O125": [-2.18, 3.63, 0.29], "O245": [2.35, 2.63, 3.0], "O102": [1.18, 4.4, -1.4], "O124": [-0.31, -4.77, 0.68], "Ga41": [2.32, 3.41, -2.54], "Ga46": [1.47, -4.62, -0.56], "O108": [3.03, -3.97, -1.48], "O142": [2.71, 5.06, 0.88]}}, {"charge": "+2", "net_spin_moment_mu_B": 2, "atoms": [{"atom": "W250", "bonds_angstrom": {"O91": 1.949, "O138": 1.986, "O132": 2.028, "O129": 2.028, "O114": 2.053, "O113": 2.098}, "iao_charge": 1.68}, {"atom": "H251", "bonds_angstrom": {"O149": 1.002}, "iao_charge": 0.38}, {"atom": "Ga56", "bonds_angstrom": {"O135": 1.791, "O144": 1.81, "O142": 1.826, "O245": 2.109}, "bond_angles_degrees": [90.8, 102.0, 112.1, 112.3, 114.9, 120.8], "iao_charge": 1.17, "iao_charge_in_the_clean_stack": 1.15}, {"atom": "O102", "bonds_angstrom": {"Ga41": 1.891, "Ga46": 1.895, "Ga47": 1.976}, "bond_angles_degrees": [109.2, 120.7, 129.3], "iao_charge": -0.76, "iao_charge_in_the_clean_stack": -0.74}], "new_bonds_angstrom": {"Ga56–O245": 2.11, "O91–W250": 1.95, "O113–W250": 2.1, "O114–W250": 2.05, "O129–W250": 2.03, "O132–W250": 2.03, "O138–W250": 1.99, "O149–H251": 1.0}, "broken_bonds_angstrom": {"Ga56–O102": 2.81}, "largest_move_of_a_host_atom_angstrom": {"within 5 Å": 0.24, "beyond": 0.63}, "hirshfeld_spins": {"W250": 1.52}, "hyperfine_couplings_MHz": [{"atom": "W250", "isotope": "W-183", "isotropic": -95.3, "principal_values": [-117.9, -107.9, -60.1]}, {"atom": "O91", "isotope": "O-17", "isotropic": 0.4, "principal_values": [-10.4, 4.7, 6.9]}, {"atom": "O132", "isotope": "O-17", "isotropic": -0.4, "principal_values": [-6.6, 0.1, 5.4]}, {"atom": "O129", "isotope": "O-17", "isotropic": 1.6, "principal_values": [-2.8, 3.5, 4.1]}], "localised_orbitals": [{"eV": 1.37, "spin": "up", "filling": 1.0, "share_on_the_near_atoms": 0.91, "largest_shares": {"W250": 0.63}}, {"eV": 1.94, "spin": "up", "filling": 1.0, "share_on_the_near_atoms": 0.92, "largest_shares": {"W250": 0.6, "O91": 0.11}}, {"eV": 4.0, "spin": "up", "filling": 0.0, "share_on_the_near_atoms": 0.93, "largest_shares": {"W250": 0.61}}, {"eV": 4.77, "spin": "down", "filling": 0.0, "share_on_the_near_atoms": 0.89, "largest_shares": {"W250": 0.58}}, {"eV": 4.87, "spin": "down", "filling": 0.0, "share_on_the_near_atoms": 0.79, "largest_shares": {"W250": 0.55}}], "included_correction_for_periodic_images_eV": 0.35}, {"charge": "+1", "net_spin_moment_mu_B": 1, "atoms": [{"atom": "W250", "bonds_angstrom": {"O132": 1.787, "O138": 1.957, "O91": 1.983, "O129": 2.042, "O114": 2.176, "O185": 2.212, "O113": 2.255}, "iao_charge": 1.86}, {"atom": "H251", "bonds_angstrom": {"O145": 0.982}, "iao_charge": 0.41}, {"atom": "Ga56", "bonds_angstrom": {"O144": 1.758, "O135": 1.807, "O142": 1.875, "O245": 2.191}, "bond_angles_degrees": [98.0, 98.4, 106.1, 109.5, 118.8, 122.9], "iao_charge": 1.15, "iao_charge_in_the_clean_stack": 1.15}, {"atom": "O102", "bonds_angstrom": {"Ga41": 1.862, "Ga46": 1.898, "Ga47": 2.015}, "bond_angles_degrees": [107.1, 122.7, 124.0], "iao_charge": -0.77, "iao_charge_in_the_clean_stack": -0.74}, {"atom": "Ga57", "bonds_angstrom": {"O125": 2.152}, "iao_charge": 0.49, "iao_charge_in_the_clean_stack": 1.19}, {"atom": "O132", "bonds_angstrom": {"W250": 1.787, "Ga51": 1.872}, "bond_angles_degrees": [116.1], "iao_charge": -0.6, "iao_charge_in_the_clean_stack": -0.79}, {"atom": "O144", "bonds_angstrom": {"Ga56": 1.758, "Ga47": 1.841}, "bond_angles_degrees": [117.5], "iao_charge": -0.82, "iao_charge_in_the_clean_stack": -0.75}, {"atom": "O145", "bonds_angstrom": {"H251": 0.982, "Ga58": 1.869, "Ga48": 2.052}, "bond_angles_degrees": [109.9, 117.5, 127.4], "iao_charge": -0.71, "iao_charge_in_the_clean_stack": -0.77}], "new_bonds_angstrom": {"Ga56–O245": 2.19, "Ga57–O125": 2.15, "O91–W250": 1.98, "O113–W250": 2.25, "O114–W250": 2.18, "O129–W250": 2.04, "O132–W250": 1.79, "O138–W250": 1.96, "O145–H251": 0.98, "O185–W250": 2.21}, "broken_bonds_angstrom": {"Ga56–O102": 2.93, "Ga57–O132": 5.56, "Ga57–O144": 3.81, "Ga57–O145": 2.62, "Ga57–O185": 4.99}, "largest_move_of_a_host_atom_angstrom": {"within 5 Å": 3.84, "beyond": 0.14}, "hirshfeld_spins": {"W250": 0.77}, "hyperfine_couplings_MHz": [{"atom": "W250", "isotope": "W-183", "isotropic": -121.4, "principal_values": [-189.4, -98.0, -76.9]}, {"atom": "O91", "isotope": "O-17", "isotropic": -14.1, "principal_values": [-27.8, -7.6, -6.8]}, {"atom": "O138", "isotope": "O-17", "isotropic": -2.0, "principal_values": [-15.1, 3.4, 5.8]}, {"atom": "O114", "isotope": "O-17", "isotropic": -9.6, "principal_values": [-14.3, -8.0, -6.4]}], "localised_orbitals": [{"eV": 1.57, "spin": "up", "filling": 1.0, "share_on_the_near_atoms": 0.73, "largest_shares": {"Ga57": 0.56, "O125": 0.12}}, {"eV": 1.57, "spin": "down", "filling": 1.0, "share_on_the_near_atoms": 0.73, "largest_shares": {"Ga57": 0.56, "O125": 0.12}}, {"eV": 2.13, "spin": "up", "filling": 1.0, "share_on_the_near_atoms": 0.93, "largest_shares": {"W250": 0.58}}, {"eV": 4.7, "spin": "up", "filling": 0.0, "share_on_the_near_atoms": 0.81, "largest_shares": {"W250": 0.47, "O132": 0.15}}, {"eV": 5.09, "spin": "down", "filling": 0.0, "share_on_the_near_atoms": 0.88, "largest_shares": {"W250": 0.55, "O132": 0.13}}, {"eV": 5.13, "spin": "down", "filling": 0.0, "share_on_the_near_atoms": 0.89, "largest_shares": {"W250": 0.58}}], "included_correction_for_periodic_images_eV": 0.09}, {"charge": "0", "net_spin_moment_mu_B": 2, "atoms": [{"atom": "W250", "bonds_angstrom": {"O132": 1.841, "O91": 1.988, "O138": 2.002, "O129": 2.067, "O114": 2.164, "O113": 2.175}, "iao_charge": 1.6}, {"atom": "H251", "bonds_angstrom": {"O145": 0.983}, "iao_charge": 0.4}, {"atom": "Ga56", "bonds_angstrom": {"O144": 1.754, "O135": 1.803, "O142": 1.871, "O245": 2.24}, "bond_angles_degrees": [96.9, 97.5, 106.3, 109.8, 120.3, 122.2], "iao_charge": 1.15, "iao_charge_in_the_clean_stack": 1.15}, {"atom": "O102", "bonds_angstrom": {"Ga41": 1.855, "Ga46": 1.914, "Ga47": 2.027}, "bond_angles_degrees": [105.2, 123.5, 125.3], "iao_charge": -0.77, "iao_charge_in_the_clean_stack": -0.74}, {"atom": "Ga57", "bonds_angstrom": {"O125": 2.165}, "iao_charge": 0.47, "iao_charge_in_the_clean_stack": 1.19}, {"atom": "O132", "bonds_angstrom": {"W250": 1.841, "Ga51": 1.865}, "bond_angles_degrees": [111.4], "iao_charge": -0.68, "iao_charge_in_the_clean_stack": -0.79}, {"atom": "O144", "bonds_angstrom": {"Ga56": 1.754, "Ga47": 1.846}, "bond_angles_degrees": [116.2], "iao_charge": -0.82, "iao_charge_in_the_clean_stack": -0.75}, {"atom": "O145", "bonds_angstrom": {"H251": 0.983, "Ga58": 1.898, "Ga48": 2.044}, "bond_angles_degrees": [108.8, 113.7, 132.5], "iao_charge": -0.71, "iao_charge_in_the_clean_stack": -0.77}], "new_bonds_angstrom": {"Ga56–O245": 2.24, "Ga57–O125": 2.17, "O91–W250": 1.99, "O113–W250": 2.18, "O114–W250": 2.16, "O129–W250": 2.07, "O132–W250": 1.84, "O138–W250": 2.0, "O145–H251": 0.98}, "broken_bonds_angstrom": {"Ga56–O102": 2.9, "Ga57–O132": 5.55, "Ga57–O144": 3.8, "Ga57–O145": 2.57, "Ga57–O185": 4.8}, "largest_move_of_a_host_atom_angstrom": {"within 5 Å": 3.77, "beyond": 0.13}, "hirshfeld_spins": {"W250": 1.51}, "hyperfine_couplings_MHz": [{"atom": "W250", "isotope": "W-183", "isotropic": -50.6, "principal_values": [-78.6, -55.3, -18.0]}, {"atom": "O132", "isotope": "O-17", "isotropic": -3.9, "principal_values": [-17.6, -1.0, 7.0]}, {"atom": "O114", "isotope": "O-17", "isotropic": -11.9, "principal_values": [-14.6, -11.6, -9.5]}, {"atom": "O91", "isotope": "O-17", "isotropic": -0.8, "principal_values": [-9.4, 3.3, 3.7]}], "localised_orbitals": [{"eV": 2.03, "spin": "up", "filling": 1.0, "share_on_the_near_atoms": 0.73, "largest_shares": {"Ga57": 0.56, "O125": 0.11, "O121": 0.09}}, {"eV": 2.03, "spin": "down", "filling": 1.0, "share_on_the_near_atoms": 0.73, "largest_shares": {"Ga57": 0.56, "O125": 0.11, "O121": 0.09}}, {"eV": 3.17, "spin": "up", "filling": 1.0, "share_on_the_near_atoms": 0.94, "largest_shares": {"W250": 0.62, "O91": 0.1}}, {"eV": 3.43, "spin": "up", "filling": 1.0, "share_on_the_near_atoms": 0.93, "largest_shares": {"W250": 0.58, "O132": 0.13}}, {"eV": 5.78, "spin": "up", "filling": 0.0, "share_on_the_near_atoms": 0.87, "largest_shares": {"W250": 0.53, "O132": 0.15}}, {"eV": 6.42, "spin": "down", "filling": 0.0, "share_on_the_near_atoms": 0.43, "largest_shares": {"W250": 0.24, "O132": 0.05}}, {"eV": 6.57, "spin": "down", "filling": 0.0, "share_on_the_near_atoms": 0.51, "largest_shares": {"W250": 0.3, "O132": 0.06}}], "included_correction_for_periodic_images_eV": 0.0}], "hydrogen's_vibrations_in_r²SCAN": {"charge": "+3", "stretches_with_only_that_bond's_atoms_moving_per_cm": [{"bond": "O149–H251", "length_angstrom": 1.011, "with_H": {"harmonic": 2834, "anharmonic_fundamental": 2344}, "with_D": {"harmonic": 2063, "anharmonic_fundamental": 1816}}], "harmonic_modes_of_its_H_with_all_other_atoms_held_per_cm": [1174, 1305, 2742], "their_zero_point_energy_eV": {"H": 0.324, "D": 0.229}}, "higher_forms_with_the_passivant": {"charge +4": {"HSE06": [{"eV_higher": 0.05, "net_spin_moment_mu_B": 0, "new_bonds_angstrom": {"Ga36–O74": 2.09, "Ga56–O245": 2.0, "O91–W250": 1.87, "O113–W250": 1.95, "O114–W250": 1.78, "O129–W250": 1.97, "O132–W250": 1.93, "O138–W250": 2.02, "O149–H251": 1.0}, "broken_bonds_angstrom": {"Ga36–O114": 2.9, "Ga46–O129": 2.45, "Ga51–O114": 2.49, "Ga56–O102": 2.98}}], "r²SCAN": [{"eV_higher": 0.07, "net_spin_moment_mu_B": 0, "new_bonds_angstrom": {"Ga36–O74": 2.12, "Ga56–O245": 2.0, "O91–W250": 1.87, "O113–W250": 1.95, "O114–W250": 1.8, "O129–W250": 2.0, "O132–W250": 1.94, "O138–W250": 2.02, "O149–H251": 1.01}, "broken_bonds_angstrom": {"Ga36–O114": 2.85, "Ga46–O129": 2.39, "Ga51–O114": 2.47, "Ga56–O102": 2.98}}, {"eV_higher": 0.52, "net_spin_moment_mu_B": 0, "new_bonds_angstrom": {"Ga56–O245": 1.99, "O84–H251": 1.0, "O91–W250": 1.94, "O113–W250": 1.91, "O114–W250": 2.11, "O129–W250": 1.9, "O132–W250": 1.87, "O138–W250": 1.83}, "broken_bonds_angstrom": {"Ga46–O129": 2.59, "Ga53–O113": 2.52, "Ga56–O102": 2.97}}, {"eV_higher": 0.69, "net_spin_moment_mu_B": 0, "new_bonds_angstrom": {"Ga56–O245": 2.0, "O91–W250": 1.88, "O113–W250": 1.86, "O114–W250": 1.93, "O129–W250": 1.96, "O132–W250": 1.97, "O138–W250": 1.97, "O145–H251": 0.98}, "broken_bonds_angstrom": {"Ga46–O129": 2.47, "Ga53–O113": 2.49, "Ga56–O102": 2.94}}, {"eV_higher": 0.8, "net_spin_moment_mu_B": 0, "new_bonds_angstrom": {"Ga56–O245": 1.99, "O91–W250": 1.85, "O113–W250": 1.94, "O114–W250": 1.82, "O129–W250": 1.91, "O132–W250": 1.91, "O138–W250": 2.23, "O138–H251": 0.98}, "broken_bonds_angstrom": {"Ga46–O129": 2.54, "Ga51–O114": 2.49, "Ga56–O102": 2.98}}, {"eV_higher": 0.91, "net_spin_moment_mu_B": 0, "new_bonds_angstrom": {"Ga56–O245": 1.99, "O91–W250": 1.85, "O113–W250": 1.92, "O114–W250": 1.79, "O129–W250": 1.92, "O132–W250": 1.91, "O138–W250": 2.36, "O138–H251": 0.97}, "broken_bonds_angstrom": {"Ga46–O129": 2.52, "Ga51–O114": 2.52, "Ga56–O102": 3.01, "Ga58–O185": 2.51}}, {"eV_higher": 0.98, "net_spin_moment_mu_B": 0, "new_bonds_angstrom": {"Ga56–O245": 1.98, "O91–W250": 1.85, "O113–W250": 1.8, "O114–W250": 2.04, "O129–W250": 1.91, "O132–W250": 2.17, "O132–H251": 0.99, "O138–W250": 1.87}, "broken_bonds_angstrom": {"Ga46–O129": 2.78, "Ga53–O113": 2.56, "Ga56–O102": 2.96}}, {"eV_higher": 1.07, "net_spin_moment_mu_B": 0, "new_bonds_angstrom": {"Ga56–O245": 1.99, "O91–W250": 1.85, "O113–W250": 2.07, "O113–H251": 1.03, "O114–W250": 1.89, "O129–W250": 2.0, "O132–W250": 1.86, "O138–W250": 1.91}, "broken_bonds_angstrom": {"Ga46–O113": 2.33, "Ga51–O114": 2.53, "Ga53–O113": 2.76, "Ga53–O124": 2.68, "Ga56–O102": 2.98}}, {"eV_higher": 1.12, "net_spin_moment_mu_B": 0, "new_bonds_angstrom": {"Ga56–O245": 1.97, "O91–W250": 2.1, "O91–H251": 1.01, "O113–W250": 1.81, "O114–W250": 1.97, "O129–W250": 1.86, "O132–W250": 1.95, "O138–W250": 1.92}, "broken_bonds_angstrom": {"Ga46–O113": 2.53, "Ga46–O129": 2.56, "Ga53–O113": 2.61, "Ga56–O102": 3.05}}]}, "charge +3": {"r²SCAN": [{"eV_higher": 0.09, "net_spin_moment_mu_B": 1, "new_bonds_angstrom": {"Ga56–O245": 2.04, "O91–W250": 1.86, "O95–H251": 1.02, "O113–W250": 2.02, "O114–W250": 2.03, "O129–W250": 2.02, "O132–W250": 1.96, "O138–W250": 1.98}, "broken_bonds_angstrom": {"Ga46–O129": 2.38, "Ga56–O102": 2.91}}, {"eV_higher": 0.3, "net_spin_moment_mu_B": 1, "new_bonds_angstrom": {"Ga56–O245": 2.03, "Ga57–O103": 1.96, "O91–W250": 1.98, "O113–W250": 2.11, "O114–W250": 2.16, "O129–W250": 2.01, "O132–W250": 1.96, "O138–W250": 1.9, "O149–H251": 1.0, "O185–W250": 2.25}, "broken_bonds_angstrom": {"Ga56–O102": 3.1, "Ga57–O185": 2.86}}, {"eV_higher": 0.68, "net_spin_moment_mu_B": 1, "new_bonds_angstrom": {"O91–W250": 1.86, "O113–W250": 2.01, "O114–W250": 2.02, "O129–W250": 2.02, "O132–W250": 1.97, "O138–W250": 1.99, "O145–H251": 0.98}}, {"eV_higher": 0.73, "net_spin_moment_mu_B": 1, "new_bonds_angstrom": {"Ga56–O245": 2.03, "O84–H251": 0.99, "O91–W250": 1.93, "O113–W250": 2.04, "O114–W250": 2.08, "O129–W250": 1.94, "O132–W250": 1.93, "O138–W250": 1.93}, "broken_bonds_angstrom": {"Ga46–O129": 2.45, "Ga56–O102": 2.95}}, {"eV_higher": 0.83, "net_spin_moment_mu_B": 1, "new_bonds_angstrom": {"Ga56–O245": 2.03, "O91–W250": 1.84, "O113–W250": 2.04, "O114–W250": 1.96, "O129–W250": 1.93, "O132–W250": 1.95, "O138–W250": 2.19, "O138–H251": 0.99}, "broken_bonds_angstrom": {"Ga46–O129": 2.46, "Ga56–O102": 2.92}}, {"eV_higher": 0.92, "net_spin_moment_mu_B": 1, "new_bonds_angstrom": {"Ga56–O245": 2.04, "O91–W250": 1.84, "O113–W250": 2.03, "O114–W250": 1.94, "O129–W250": 1.94, "O132–W250": 1.95, "O138–W250": 2.25, "O138–H251": 0.97}, "broken_bonds_angstrom": {"Ga46–O129": 2.46, "Ga56–O102": 2.94}}, {"eV_higher": 1.09, "net_spin_moment_mu_B": 1, "new_bonds_angstrom": {"Ga56–O245": 2.02, "O91–W250": 1.85, "O113–W250": 1.96, "O114–W250": 2.08, "O129–W250": 1.92, "O132–W250": 2.15, "O132–H251": 1.0, "O138–W250": 1.95}, "broken_bonds_angstrom": {"Ga46–O129": 2.71, "Ga56–O102": 2.92}}, {"eV_higher": 1.28, "net_spin_moment_mu_B": 1, "new_bonds_angstrom": {"Ga56–O245": 2.03, "O91–W250": 1.84, "O113–W250": 1.93, "O114–W250": 2.06, "O129–W250": 1.94, "O132–W250": 2.2, "O132–H251": 0.97, "O138–W250": 1.97}, "broken_bonds_angstrom": {"Ga46–O129": 2.58, "Ga56–O102": 2.94}}]}, "charge +2": {"HSE06": [{"eV_higher": 0.23, "net_spin_moment_mu_B": 0, "new_bonds_angstrom": {"Ga56–O245": 2.14, "Ga57–O125": 2.15, "O91–W250": 1.92, "O113–W250": 2.2, "O114–W250": 2.17, "O129–W250": 2.0, "O132–W250": 1.76, "O138–W250": 1.88, "O145–H251": 0.98, "O185–W250": 2.14}, "broken_bonds_angstrom": {"Ga56–O102": 2.98, "Ga57–O132": 5.52, "Ga57–O144": 3.81, "Ga57–O145": 2.68, "Ga57–O185": 5.05}}], "r²SCAN": [{"eV_higher": 0.09, "net_spin_moment_mu_B": 2, "new_bonds_angstrom": {"Ga56–O245": 2.11, "O91–W250": 1.95, "O113–W250": 2.1, "O114–W250": 2.06, "O129–W250": 2.04, "O132–W250": 2.04, "O138–W250": 1.99, "O149–H251": 1.01}, "broken_bonds_angstrom": {"Ga56–O102": 2.81}}, {"eV_higher": 0.19, "net_spin_moment_mu_B": 2, "new_bonds_angstrom": {"Ga56–O245": 2.1, "O91–W250": 1.96, "O95–H251": 1.02, "O113–W250": 2.11, "O114–W250": 2.07, "O129–W250": 2.03, "O132–W250": 2.03, "O138–W250": 1.98}, "broken_bonds_angstrom": {"Ga56–O102": 2.81}}, {"eV_higher": 0.3, "net_spin_moment_mu_B": 2, "new_bonds_angstrom": {"Ga56–O245": 2.06, "Ga57–O103": 1.97, "O91–W250": 2.02, "O113–W250": 2.14, "O114–W250": 2.16, "O129–W250": 2.11, "O132–W250": 2.02, "O138–W250": 2.0, "O149–H251": 0.99, "O185–W250": 2.22}, "broken_bonds_angstrom": {"Ga56–O102": 3.06, "Ga57–O185": 2.92}}, {"eV_higher": 0.48, "net_spin_moment_mu_B": 2, "new_bonds_angstrom": {"O84–H251": 1.04, "O91–W250": 2.03, "O113–W250": 2.13, "O114–W250": 2.12, "O129–W250": 1.99, "O132–W250": 1.98, "O138–W250": 1.95}}, {"eV_higher": 0.56, "net_spin_moment_mu_B": 0, "new_bonds_angstrom": {"Ga56–O245": 2.11, "O91–W250": 1.86, "O113–W250": 2.1, "O114–W250": 2.11, "O129–W250": 2.02, "O132–W250": 2.01, "O138–W250": 2.03, "O149–H251": 1.01}, "broken_bonds_angstrom": {"Ga56–O102": 2.85}}, {"eV_higher": 0.72, "net_spin_moment_mu_B": 2, "new_bonds_angstrom": {"Ga56–O245": 2.08, "O91–W250": 1.93, "O113–W250": 2.05, "O114–W250": 2.08, "O129–W250": 2.05, "O132–W250": 1.96, "O138–W250": 2.16, "O138–H251": 0.99}, "broken_bonds_angstrom": {"Ga56–O102": 2.82}}, {"eV_higher": 0.76, "net_spin_moment_mu_B": 2, "new_bonds_angstrom": {"O91–W250": 1.93, "O113–W250": 2.06, "O114–W250": 2.07, "O129–W250": 2.05, "O132–W250": 1.95, "O138–W250": 2.22, "O138–H251": 0.97}, "broken_bonds_angstrom": {"Ga58–O185": 2.47}}, {"eV_higher": 0.95, "net_spin_moment_mu_B": 0, "new_bonds_angstrom": {"Ga56–O245": 2.05, "Ga57–O103": 2.02, "Ga57–H251": 1.89, "O91–W250": 1.94, "O113–W250": 2.15, "O114–W250": 2.27, "O129–W250": 2.04, "O132–W250": 1.95, "O138–W250": 1.9, "O185–W250": 2.23, "W250–H251": 1.64}, "broken_bonds_angstrom": {"Ga56–O102": 3.04, "Ga57–O185": 2.64}}, {"eV_higher": 0.99, "net_spin_moment_mu_B": 2, "new_bonds_angstrom": {"O91–W250": 1.93, "O113–W250": 2.06, "O114–W250": 2.07, "O129–W250": 2.04, "O132–W250": 2.18, "O132–H251": 0.97, "O138–W250": 1.98}}, {"eV_higher": 1.03, "net_spin_moment_mu_B": 0, "new_bonds_angstrom": {"O91–W250": 1.9, "O113–W250": 2.2, "O114–W250": 2.25, "O129–W250": 2.03, "O132–W250": 1.92, "O138–W250": 1.91, "O185–W250": 2.43, "W250–H251": 1.64}}, {"eV_higher": 1.08, "net_spin_moment_mu_B": 0, "new_bonds_angstrom": {"O91–W250": 1.88, "O113–W250": 2.11, "O114–W250": 2.1, "O129–W250": 2.01, "O132–W250": 2.0, "O138–W250": 2.03, "O145–H251": 0.98}}, {"eV_higher": 1.2, "net_spin_moment_mu_B": 0, "new_bonds_angstrom": {"Ga56–O245": 2.09, "O91–W250": 1.86, "O113–W250": 2.13, "O114–W250": 2.06, "O129–W250": 1.95, "O132–W250": 2.0, "O138–W250": 2.2, "O138–H251": 0.99}, "broken_bonds_angstrom": {"Ga56–O102": 2.84}}, {"eV_higher": 1.33, "net_spin_moment_mu_B": 2, "new_bonds_angstrom": {"O91–W250": 1.9, "O113–W250": 2.04, "O114–W250": 2.13, "O129–W250": 2.16, "O129–H251": 0.98, "O132–W250": 1.96, "O138–W250": 2.05}, "broken_bonds_angstrom": {"Ga46–O129": 2.42}}, {"eV_higher": 1.49, "net_spin_moment_mu_B": 0, "new_bonds_angstrom": {"O91–W250": 2.14, "O91–H251": 1.03, "O113–W250": 2.05, "O114–W250": 2.13, "O129–W250": 2.01, "O132–W250": 1.93, "O138–W250": 1.89}}, {"eV_higher": 1.53, "net_spin_moment_mu_B": 0, "new_bonds_angstrom": {"Ga56–O245": 2.06, "O91–W250": 1.86, "O113–W250": 2.07, "O114–W250": 2.15, "O129–W250": 1.94, "O132–W250": 2.16, "O132–H251": 1.0, "O138–W250": 2.0}, "broken_bonds_angstrom": {"Ga46–O129": 2.6, "Ga56–O102": 2.87}}]}, "charge +1": {"r²SCAN": [{"eV_higher": 0.85, "net_spin_moment_mu_B": 3, "new_bonds_angstrom": {"O91–W250": 2.03, "O113–W250": 2.14, "O114–W250": 2.14, "O129–W250": 2.1, "O132–W250": 2.06, "O138–W250": 2.09, "O149–H251": 1.01}}, {"eV_higher": 0.91, "net_spin_moment_mu_B": 1, "new_bonds_angstrom": {"O91–W250": 1.96, "O113–W250": 2.14, "O114–W250": 2.16, "O129–W250": 2.05, "O132–W250": 1.99, "O138–W250": 2.0, "W250–H251": 1.63}}, {"eV_higher": 0.97, "net_spin_moment_mu_B": 3, "new_bonds_angstrom": {"O91–W250": 2.04, "O95–H251": 1.03, "O113–W250": 2.14, "O114–W250": 2.14, "O129–W250": 2.1, "O132–W250": 2.06, "O138–W250": 2.09}}, {"eV_higher": 1.16, "net_spin_moment_mu_B": 3, "new_bonds_angstrom": {"O91–W250": 2.07, "O113–W250": 2.13, "O114–W250": 2.13, "O129–W250": 2.09, "O132–W250": 2.06, "O138–W250": 2.09, "O145–H251": 1.01}}, {"eV_higher": 1.27, "net_spin_moment_mu_B": 1, "new_bonds_angstrom": {"O91–W250": 1.99, "O113–W250": 2.15, "O114–W250": 2.13, "O129–W250": 2.08, "O132–W250": 2.06, "O138–W250": 2.08, "O149–H251": 1.01}}, {"eV_higher": 1.34, "net_spin_moment_mu_B": 3, "new_bonds_angstrom": {"O91–W250": 2.03, "O113–W250": 2.14, "O114–W250": 2.1, "O129–W250": 2.09, "O132–W250": 2.04, "O138–W250": 2.23, "O138–H251": 0.97}}, {"eV_higher": 1.39, "net_spin_moment_mu_B": 3, "new_bonds_angstrom": {"Ga56–O245": 2.18, "O91–W250": 2.02, "O113–W250": 2.13, "O114–W250": 2.11, "O129–W250": 2.1, "O132–W250": 2.06, "O138–W250": 2.17, "O138–H251": 0.99}, "broken_bonds_angstrom": {"Ga56–O102": 2.66}}, {"eV_higher": 1.6, "net_spin_moment_mu_B": 3, "new_bonds_angstrom": {"O91–W250": 2.02, "O113–W250": 2.09, "O114–W250": 2.15, "O129–W250": 2.1, "O132–W250": 2.19, "O132–H251": 0.97, "O138–W250": 2.08}}, {"eV_higher": 1.85, "net_spin_moment_mu_B": 3, "new_bonds_angstrom": {"O91–W250": 2.01, "O113–W250": 2.14, "O114–W250": 2.15, "O129–W250": 2.17, "O129–H251": 0.98, "O132–W250": 2.05, "O138–W250": 2.09}}]}, "charge 0": {"HSE06": [{"eV_higher": 0.36, "net_spin_moment_mu_B": 0, "new_bonds_angstrom": {"Ga50–O129": 2.02, "Ga56–O245": 2.19, "Ga57–O125": 2.13, "O91–W250": 2.11, "O113–W250": 2.21, "O114–W250": 2.25, "O129–W250": 1.91, "O132–W250": 1.78, "O138–W250": 1.93, "O145–H251": 0.98, "Si152–W250": 2.48}, "broken_bonds_angstrom": {"Ga56–O102": 2.89, "Ga57–O132": 5.56, "Ga57–O144": 3.79, "Ga57–O145": 2.56, "Ga57–O185": 4.39, "O129–Si152": 2.54}}], "r²SCAN": [{"eV_higher": 0.16, "net_spin_moment_mu_B": 0, "new_bonds_angstrom": {"Ga50–O129": 2.02, "Ga56–O245": 2.17, "Ga57–O125": 2.12, "O91–W250": 2.11, "O113–W250": 2.22, "O114–W250": 2.26, "O129–W250": 1.91, "O132–W250": 1.79, "O138–W250": 1.93, "O145–H251": 0.98, "Si152–W250": 2.48}, "broken_bonds_angstrom": {"Ga56–O102": 2.91, "Ga57–O132": 5.53, "Ga57–O144": 3.79, "Ga57–O145": 2.55, "Ga57–O185": 4.37, "O129–Si152": 2.56}}, {"eV_higher": 0.53, "net_spin_moment_mu_B": 2, "new_bonds_angstrom": {"O91–W250": 2.04, "O113–W250": 2.15, "O114–W250": 2.19, "O129–W250": 2.1, "O132–W250": 2.07, "O138–W250": 2.1, "W250–H251": 1.66}}, {"eV_higher": 1.02, "net_spin_moment_mu_B": 2, "new_bonds_angstrom": {"Ga50–O129": 1.93, "O91–W250": 2.09, "O113–W250": 2.17, "O114–W250": 2.15, "O129–W250": 2.06, "O132–W250": 2.06, "O138–W250": 2.18, "O138–H251": 0.98, "Si152–W250": 2.45}, "broken_bonds_angstrom": {"Ga46–O124": 2.54, "O129–Si152": 2.44}}, {"eV_higher": 1.08, "net_spin_moment_mu_B": 0, "new_bonds_angstrom": {"Ga50–O129": 2.07, "Ga57–H251": 1.93, "O91–W250": 2.06, "O113–W250": 2.16, "O114–W250": 2.18, "O129–W250": 2.02, "O132–W250": 2.04, "O138–W250": 2.03, "Si152–W250": 2.48, "W250–H251": 1.6}, "broken_bonds_angstrom": {"O129–Si152": 2.19}}]}}, "charges_tried_and_not_held_with_the_passivant": {"HSE06": {"−1": "an electron lay in the stack's own empty states, wholly or in part"}}, "run_times": ["r²SCAN relaxation in our DFT code (249 atoms): 51 s on 16 vCPUs (AMD EPYC).", "search of the defect's forms with the learned potential PET-MAD, 6 runs (249 to 250 atoms): 184 to 612 s each on 16 vCPUs (AMD EPYC, Intel Xeon).", "r²SCAN single point with a search for lower states in our DFT code (249 atoms): 101 s on 16 vCPUs (AMD EPYC).", "r²SCAN rough single points on the proposed forms in our DFT code, 16 runs (249 to 250 atoms): 41 to 296 s each on 16 vCPUs (AMD EPYC, AMD EPYC 9755, Intel Xeon, Intel Xeon 6975P-C, Intel Xeon Platinum 8259CL).", "r²SCAN relaxation in our DFT code, 112 runs (249 to 250 atoms): 11 to 40 s each on one H100.", "relaxations with a learned potential, and not DFT, 25 runs (249 to 250 atoms): 6 to 22 s each on one shared H100.", "r²SCAN single point with a search for lower states in our DFT code, 16 runs (249 to 250 atoms): 12 to 26 s each on one H100.", "HSE06 relaxation in our DFT code (249 atoms): 293 s on 16 vCPUs (AMD EPYC).", "HSE06 single point with a search for lower states in our DFT code (249 atoms): 37 s on one H200.", "HSE06 relaxation in our DFT code, 17 runs (249 to 250 atoms): 16 to 74 s each on one H100.", "HSE06 single point with a search for lower states in our DFT code, 13 runs (249 to 250 atoms): 35 to 104 s each on one H100.", "HISS single point with a search for lower states in our DFT code, 10 runs (249 to 250 atoms): 55 to 156 s each on one H100.", "TASK single point with a search for lower states in our DFT code, 9 runs (249 to 250 atoms): 14 to 27 s each on one H100.", "TASK single point with a search for lower states in our DFT code (249 atoms): 143 s on 16 vCPUs (AMD EPYC).", "r²SCAN displacements of hydrogen in our DFT code (250 atoms): 1,574 s on 16 vCPUs (Intel Xeon 6975P-C)."]}